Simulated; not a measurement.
{"formula": "HgGa2S4", "space_group": "I-4", "property": "relaxed structure and ground state", "method": {"name": "optB88-vdW", "program": "VASP 6.6.1", "in_general": "The crystal is relaxed with density functional theory in VASP, a plane-wave PAW code, using optB88-vdW, a nonlocal van der Waals functional, with spin. DFT starts from a learned potential's guess (PET-MAD or PET-OMat) where that lies near the starting structure, and from the starting structure too where the guess goes far. A few collinear magnetic orders are tried wherever a moment survives, and the relaxation keeps the starting symmetry unless such an order lowers it. All this is at 0 K, for perfectly ordered crystals, without zero-point energy, spin–orbit coupling or a Hubbard U. VASP gives the energies, forces and stresses, and our own optimiser moves the atoms and the cell, with the stress corrected for the finite cutoff."}, "values": {"volume_Å3_per_atom": 23.07, "density_g_per_cm3": 4.81, "formation_energy_eV_per_atom": -0.584, "band_gap_eV": 1.47, "least_direct_gap_eV": 1.47, "magnetic_order": "none"}, "structure": {"cell": {"a": 5.589, "c": 10.342}, "sites": [["Hg", "2a", 0, 0, 0], ["Ga", "2b", 0, 0, 0.5], ["Ga", "2c", 0, 0.5, 0.25], ["S", "8g", 0.2247, 0.2332, 0.6394]], "relaxed_in": "optB88-vdW", "starting_structure": "a measured one from the Crystallography Open Database", "before_relaxation": {"space_group": "I-4", "cell": {"a": 5.511, "c": 10.239}, "sites": [["Hg", "2a", 0, 0, 0], ["Ga", "2b", 0, 0, 0.5], ["Ga", "2c", 0, 0.5, 0.25], ["S", "8g", 0.2282, 0.2325, 0.6374]]}}, "measured": ["Measured at an unlisted temperature: a = 5.511 Å and c = 10.239 Å (Schwer and Krämer, Zeitschrift für Kristallographie 190, 103, 1990; COD 8104319). The relaxed volume is 3.9% larger. In the measured cell, the relaxed fractional coordinates put every atom within 0.03 Å of its measured place."], "notes_on_the_results": {"notes": ["Relaxed HgGa₂S₄: space group I-4, 7 atoms in the primitive cell, 23.07 Å³ per atom, 4.81 g/cm³", "Neighbours: Hg has 4 S at 2.58 Å [HgS₄ tetrahedron]. Ga1 has 4 S at 2.31 Å [GaS₄ tetrahedron, angles 103 to 113°]. Ga2 has 4 S at 2.32 Å [GaS₄ tetrahedron, angles 104 to 121°]. S has 2 Ga at 2.31 and 2.32 Å (111° apart) and 1 Hg at 2.58 Å. The shortest Hg–Ga distance is 3.81 Å and Ga–Ga 3.81 Å.", "Formation energy: −0.584 eV per atom, from β-Hg (space group I4/mmm; optB88-vdW puts this form 26 meV per atom lower than α-Hg), α-Ga (space group Cmce) and orthorhombic S₈ (space group Fddd).", "Magnetism: no moments survive from a start with parallel spins.", "Band gap (optB88-vdW): 1.47 eV, direct, at Γ."]}, "run_times": {"this_calculation": ["VASP, optB88-vdW single point, 2 runs (7 atoms): 41 s (32 k-points, spin-polarised, light settings) and 50 s (128 k-points) on 16 vCPUs (AMD EPYC).", "The learned potential PET-OMat, finite-difference Hessian to precondition DFT's relaxation (7 atoms): 9 s on 4 vCPUs (Intel Xeon).", "VASP, optB88-vdW relaxation (7 atoms, 32 k-points, 3 steps): 68 s on 16 vCPUs (AMD EPYC).", "VASP, optB88-vdW single point with band energies (7 atoms, 4×4×4 k-mesh, bands at 83 k-points): 54 s on 16 vCPUs (Intel Xeon).", "Together these used 57 vCPU-minutes."]}}